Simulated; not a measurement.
{"formula": "HoFeO3", "space_group": "Pnma", "property": "the electronic and static permittivities, Born charges and optical vibrations at Γ", "method": {"name": "the dielectric response, starting from the crystal as relaxed in revPBE", "program": "our DFT code", "run_in": "revPBE", "as_run": ["Our DFT code calculated the response to a field and the vibrations at Γ by perturbation theory in revPBE, for the relaxed crystal, in its magnetic order."], "by_quantity": ["birefringence: revPBE, of the electrons alone, at long wavelengths; in size", "refractive index: revPBE, of the electrons alone, at long wavelengths"], "in_general": "Perturbation theory gives the electronic permittivity and, except in most magnets, the Born charges. Where it can't take the ground state's functional, another stands in. Harmonic vibrations give the ions' part. Against measurements, r²SCAN's electronic permittivity was typically 5% off (HSE06's 2%), at worst 31% high or 66% low, and the top frequency 3%. Across 120 crystals, r²SCAN's static permittivity was typically 4% off below 20, and 21% above. Our DFT code gives the electrons' response and force constants. A repeat uses VASP. Our own scripts take slopes where runs give only forces or Berry phases, impose symmetry and sum rules, find the modes, and apply Gonze and Lee's formulas.", "caveats": ["In our tests r²SCAN's ε∞ was 7% above measurement in GaAs, but 29% in Cu₂O, whose band edge has d states.", "Our PAW files hold the 4f electrons of Ho in the core, as those of a trivalent ion, so its 4f moments and levels are left out unless a method treats that shell by name."]}, "notes": ["Our DFT code calculated the response to a field and the vibrations at Γ by perturbation theory in revPBE, for the relaxed crystal, in its magnetic order."], "caution": "Some of these results are doubtful; see the notes after them.", "values": {"electronic_permittivity": 10.35, "static_permittivity": 53.7, "refractive_index": 3.217, "birefringence": 0.178, "lowest_optical_vibration_at_Γ_in_cm⁻¹": 61, "highest_vibration_at_Γ_without_the_longitudinal_shift_in_cm⁻¹": 539, "highest_vibration_at_Γ_with_the_longitudinal_shift_in_cm⁻¹": 546}, "structure": {"cell": {"a": 5.668, "b": 7.704, "c": 5.3}, "sites": [["Ho", "4c", 0.0728, 0.25, 0.4784], ["Fe", "4a", 0, 0, 0], ["O", "4c", 0.4568, 0.25, 0.6181], ["O", "8d", 0.1933, 0.5605, 0.6934]], "relaxed_in": "revPBE", "starting_structure": "a measured one from the Crystallography Open Database"}, "notes_on_the_results": {"notes": ["Electronic permittivity ε∞, with the ions held: 11.01 along a, 10.19 along b and 9.86 along c, with a mean of 10.35. Well below the gap and above the vibrations, the mean gives a refractive index of 3.217, and the birefringence is 0.178. In revPBE, whose gaps are usually too narrow, the least direct gap is only 0.70 eV, so the index and the figures that follow from it may be too large. In our tests r²SCAN's ε∞ was 7% above measurement in GaAs, but 29% in Cu₂O, whose band edge has d states.", "Born charges in e, as means over directions: Ho +3.87 (principal values +3.60, +3.72 and +4.29), Fe +4.89, O1 −2.92 (principal values −3.76, −2.94 and −2.07), O2 −2.92 (principal values −3.95, −2.52 and −2.28).", "Static permittivity, with the ions free and the cell held: 53.3 along a, 59.6 along b and 48.2 along c, with a mean of 53.7. Of the 43.3 that the ions add to the mean, 7.34 comes from the vibration at 186 cm⁻¹ (kinetic energy 60% Fe and 34% O), 6.85 from that at 196 cm⁻¹ (68% O, 19% Fe and 14% Ho) and 6.44 from that at 125 cm⁻¹ (57% O, 27% Ho and 16% Fe). The lowest vibration that adds 0.1 or more is at 89 cm⁻¹ (74% Ho and 23% Fe), and adds 0.84. The polar vibrations' mean frequency, weighted by what each adds and taken over inverse squares, is 170 cm⁻¹.", "Optical vibrations at Γ, without the longitudinal shift, run from 61 to 539 cm⁻¹, and number 57. The lowest one's kinetic energy is 77% Ho, 13% O and 10% Fe, and the highest one's 100% O. With the field that a long polar wave brings, the highest frequency in any direction is 546 cm⁻¹, and that vibration's kinetic energy is 87% O and 11% Fe."], "on_the_method": {"caveats": ["In revPBE, whose gaps are usually too narrow, the least direct gap is only 0.70 eV, so the index and the figures that follow from it may be too large."]}}, "run_times": {"this_calculation": ["Our DFT code, revPBE DFPT Γ-point phonons, permittivity and Born charges with their ground state (20 atoms, 180 k-points, 720-point k-mesh for the field's response in a reduced basis, spin-polarised): 49 min on 16 vCPUs (AMD EPYC)."]}}